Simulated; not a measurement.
{"formula": "BaCoOS", "space_group": "Cmcm", "property": "pair of antisites", "of": {"defect": "Ba and Co on each other's sites", "ends_as": "another defect, in which an exchanged atom lies far from the site that it was given", "charge": 0}, "method": {"name": "r²SCAN supercell, relaxed in a fixed cell", "program": "dft", "known_error": "It wasn't checked against measurement; in our tests larger cells changed it by up to 0.52 eV, and may change it by more where the two atoms aren't neighbours or leave their sites."}, "notes": ["Two nearby atoms of unlike elements, from among Ba and Co, were exchanged in an antiferromagnetic supercell of 64 atoms that repeats every 10.6 Å, and all atoms were relaxed in the fixed cell.", "Only the neutral defect was calculated, though in a crystal with a gap a charged one may cost less.", "The remaining notes are on the crystal's structure and ground state.", "r²SCAN can choose the wrong magnetic order, or give one to a crystal that really has none.", "r²SCAN puts the magnetic metals Cr, Fe and Co too low in energy beside many of their compounds, so this crystal's energy above the hull may be too high."], "caution": "Some of these results are doubtful; see the notes after them.", "structure": {"cell": {"a": 3.961, "b": 12.708, "c": 6.089}, "sites": [["Ba", "4c", 0, 0.386, 0.25], ["Co", "4c", 0, 0.0939, 0.25], ["O", "4a", 0, 0, 0], ["S", "4c", 0, 0.6874, 0.25]], "relaxed_in": "r²SCAN", "starting_structure": "a calculated one from the Materials Project"}, "values": {"energy_to_exchange_two_nearby_atoms_eV": 4.39}, "ground_state": {"method": "r²SCAN", "program": "dft", "energy_above_hull_meV_per_atom": 15, "magnetic_order": "antiferromagnetic"}, "notes_on_the_results": {"notes": ["The cheapest pair that stays exchanged is Ba–Co (3.71 Å), whose exchange takes 4.39 eV.", "The exchanged Co ends 1.6 Å and the exchanged Ba ends 1.3 Å from the site that it was given, so the energy is that of what the swap turns into, and not of a plain pair of antisites. The distances that shorten by 0.4 Å or more, to under 3.6 Å, are 1 Ba–Co from 4.20 to 3.00 Å, 2 Co–O from 2.89 to 1.86 Å, 2 Ba–S from 4.12 to 3.20 Å, 1 Co–Co from 3.64 to 2.53 Å, 1 Co–S from 3.18 to 2.35 Å, 1 Ba–S from 3.83 to 3.42 Å and 8 more, which may include new bonds. In all, 1 Co, 1 Ba and 2 S move by 0.7 to 1.6 Å.", "The exchanged atoms' moments: Co +2.1 μB, against +2.2 on its own site. Each is counted in a sphere whose size follows the atom's shortest bond, so part of a change can come from that. The crystal's gap in r²SCAN is 1.30 eV, and the swap leaves 1.0 empty states in it, about 0.4 eV above the valence band, and 2.0 empty states in it, about 0.9 eV above the valence band. Further empty levels lie down to about 0.1 eV under the conduction band.", "A learned potential (PET-OMat) gave DFT its first guess. It also pushed the atoms around this pair to look for other minima, and the lowest that it reached in that way led DFT to the form that counts. Also relaxed: Ba–Co (3.71 Å) from its first guess, 0.80 eV higher. Ba–Co (3.64 Å) and Ba–Co (3.30 Å) don't count, since on relaxing one of the two atoms goes back to its own site. But the exchange of Ba–Co (3.64 Å) then leaves another defect, with an atom of Co 1.9 Å from the nearest Co site. That takes only about 3.2 eV, on the relaxation's k-points and with no further check, so the crystal may disorder more easily than its swap suggests.", "The remaining notes are on the crystal's structure and ground state.", "Without a U, the gap in r²SCAN of a compound with moments on an open d shell can be several times too narrow."]}, "run_times": {"this_property": ["The learned potential PET-OMat, relaxations of a supercell with an antisite pair (64 atoms, 3 defect positions): 1.8 min on 16 vCPUs (AMD EPYC).", "r²SCAN relaxation in a fixed cell, 7 runs (64 atoms, 9 k-points, spin-polarised): from 83 s (5 steps) to 10 min (28 steps) on 16 vCPUs (AMD EPYC), summing to 29 min.", "r²SCAN single point, 8 runs (spin-polarised): from 9 s (16 atoms, 64 k-points) to 2.4 min (64 atoms, 9 k-points) on 16 vCPUs (AMD EPYC), summing to 10 min.", "r²SCAN single point (16 atoms, 36 k-points, spin-polarised): 20 s on 4 vCPUs (AMD EPYC).", "Together these used 11 vCPU-hours.", "Its runs, timed or not, include those on the perfect crystal."]}}